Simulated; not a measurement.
{"material": "amorphous As₂₇Sb₂₃Se₅₀", "family": "infrared chalcogenide glasses", "design": {"base": "Se", "second": "As", "second_percent": 27, "third": "Sb", "third_percent": 23, "fourth": null, "fourth_percent": 0}, "nominal_atomic_percent": {"As": 27.0, "Sb": 23.0, "Se": 50.0}, "method": "One cell of this glass, which learned potentials quenched from the melt and DFT then relaxed. One cell's values scatter about the glass's. The melts were cooled under a load, which was chosen to bring six trial glasses near their measured densities. So fast a quench leaves more disorder than a real glass has, and the composition may really crystallise or unmix. VASP then calculated the cells in r²SCAN+rVV10 at one k-point, without spin. A cell counts as relaxed if no force is over 0.15 eV/Å. A learned potential proposes how the ions follow a strain or a field, and directions in which it slides are pinned. That can leave one cell's modulus a fifth too high. The moduli are Voigt's averages, an upper bound. Neighbours are counted within 0.4 Å of the sum of their covalent radii but not across four-membered rings, and their means are over the atoms. The mean bond length averages each kind of bond's median. The formation energy is from the elements' crystals and molecules, whose runs had their own cutoff and k-meshes, with no correction. The electrons' responses are plain r²SCAN's. The spectrum is of independent electrons on a finer mesh, with the empty bands raised by HSE06's shift. Tauc's line is fitted where α is 100,000 to 400,000 per cm. The index is at 1550 nm, from that spectrum alone. The index leaves out the defects' absorption, below the Tauc gap or under 0.25 eV in r²SCAN. A nearly gapless cell's index can be a fifth from the others'.", "check_against_measurements": {"summary": "Against measurements on chalcogenide films and glasses, this method's mean error, and its root-mean-square error in a change, were: density 3% low and 4% (32 cases, and 1 with no value); Young's modulus 14% low and 20% (32 cases); index 7% high and 11% (18 cases); dielectric constant κ 4% high and 24% (8 cases, and 2 with no value); Tauc gap 22% low and 29% (27 cases). Over amorphous materials of all sorts, they were 1% high and 2% for 50 bond lengths, and 1% high and 13% for 53 coordination numbers. Between like materials the Tauc gap did no better than predicting no change. There were too few cases to judge dielectric constant κ. No formation energy or thermal conductivity was compared.", "properties": {"density": {"bar": "met", "least_change_taken_as_resolved": "10%"}, "Young's modulus": {"bar": "missed, with an error in a change of 20%, against a bar of 13% and 44% for predicting no change", "least_change_taken_as_resolved": "22%"}, "refractive index": {"bar": "missed, with an error in a change of 11%, against a bar of 3.5% and 22% for predicting no change", "least_change_taken_as_resolved": "13%"}, "mean bond length": {"bar": "missed, with an error in a change of 2.7% among films, against a bar of 2% and 22% for predicting no change", "least_change_taken_as_resolved": "4%"}, "mean coordination number": {"bar": "missed, with an error in a change of 13% (15% among films), against a bar of 10% and 69% for predicting no change", "least_change_taken_as_resolved": "17%"}}, "failed": {"Tauc gap, between like materials": "an error in a change of 29%, against a bar of 9% and 24% for predicting no change"}}, "atoms_in_the_cell": {"As": 27, "Sb": 23, "Se": 50}, "density_g_per_cm3": 4.875, "youngs_modulus_gpa": 17.189, "mean_coordination": 2.52, "mean_bond_length_angstrom": 2.558, "formation_energy_ev_per_atom": -0.073, "static_dielectric_constant": 18.98, "refractive_index": 3.285, "tauc_gap_ev": 1.288, "bulk_modulus_gpa": 14.026, "shear_modulus_gpa": 6.633, "electronic_dielectric_constant": 9.882, "hse06_gap_between_levels_at_gamma_ev": 1.256, "failures": [], "structure_from_the_learned_potential": {"cubic_cell_side_angstrom": 14.32, "positions_angstrom": {"As": [[3.751, 9.535, 7.741], [13.072, 12.346, 2.226], [3.508, 0.267, 12.432], [13.677, 0.446, 5.296], [1.474, 12.288, 14.069], [0.801, 9.91, 0.075], [7.12, 10.974, 10.927], [7.985, 11.337, 5.461], [3.792, 8.704, 2.104], [9.817, 10.352, 8.335], [12.665, 5.617, 4.549], [4.258, 12.757, 14.033], [5.046, 2.635, 0.317], [0.137, 2.627, 6.079], [14.26, 12.364, 12.12], [4.82, 4.089, 2.354], [10.972, 2.864, 4.898], [0.088, 13.928, 0.938], [5.438, 9.655, 12.318], [11.017, 7.844, 9.996], [12.113, 5.142, 0.487], [8.721, 7.371, 10.803], [2.602, 13.902, 5.88], [13.095, 14.28, 13.198], [1.312, 0.062, 3.838], [10.019, 1.61, 8.774], [2.73, 1.856, 14.214]], "Sb": [[10.314, 12.172, 4.341], [3.24, 4.777, 11.532], [1.414, 5.605, 2.648], [7.766, 3.98, 4.643], [6.129, 1.094, 12.071], [8.514, 12.019, 0.924], [0.047, 7.819, 8.168], [0.813, 12.383, 7.196], [6.227, 6.947, 13.858], [10.24, 1.05, 0.99], [11.542, 9.68, 11.828], [5.251, 9.123, 5.427], [6.259, 6.686, 8.035], [4.809, 11.971, 3.355], [7.231, 14.131, 9.592], [5.875, 3.126, 9.056], [10.047, 3.077, 11.979], [9.713, 7.565, 0.488], [13.351, 2.169, 8.507], [1.237, 14.313, 10.786], [10.526, 8.327, 4.673], [12.169, 5.726, 11.16], [2.3, 8.203, 11.16]], "Se": [[12.221, 3.093, 13.468], [5.858, 0.958, 7.712], [7.305, 7.581, 5.848], [0.632, 6.106, 5.105], [3.417, 2.766, 9.942], [9.902, 3.868, 2.985], [3.313, 10.563, 11.558], [7.647, 9.401, 9.12], [12.321, 7.428, 2.986], [6.074, 2.396, 3.521], [11.69, 0.311, 7.612], [10.14, 10.492, 2.367], [5.122, 7.651, 11.059], [7.516, 7.025, 1.834], [10.744, 0.793, 10.926], [12.925, 10.342, 0.879], [2.709, 7.435, 8.534], [6.467, 10.678, 1.873], [1.601, 3.681, 13.155], [8.875, 1.907, 5.747], [13.784, 4.017, 1.854], [14.318, 5.606, 9.593], [2.03, 10.193, 6.239], [6.627, 13.12, 13.159], [9.232, 5.827, 12.915], [8.387, 5.623, 9.113], [6.454, 13.131, 5.024], [5.399, 4.472, 6.906], [3.947, 7.303, 4.073], [3.74, 7.006, 0.382], [4.323, 14.042, 1.76], [5.49, 4.343, 12.934], [8.954, 12.423, 7.408], [11.239, 3.711, 8.443], [5.546, 12.188, 9.606], [8.409, 2.171, 13.796], [13.262, 6.752, 13.341], [10.68, 11.564, 10.223], [10.947, 13.292, 13.805], [8.471, 14.117, 2.466], [0.065, 9.509, 10.133], [12.095, 1.14, 3.616], [2.269, 1.76, 6.831], [2.696, 3.421, 3.244], [11.778, 10.37, 5.65], [0.768, 12.036, 3.571], [11.491, 6.624, 6.439], [9.12, 9.549, 13.158], [2.467, 12.752, 9.163], [1.415, 9.033, 2.242]]}}, "structure_relaxed_by_dft": {"cubic_cell_side_angstrom": 14.403, "positions_angstrom": {"As": [[3.591, 9.778, 7.56], [13.25, 12.673, 1.808], [3.91, 0.265, 12.45], [13.38, 0.538, 5.498], [1.647, 12.375, 13.592], [1.028, 10.057, 14.319], [6.753, 10.938, 11.393], [8.22, 11.396, 5.279], [4.081, 8.69, 2.028], [9.389, 10.231, 8.543], [12.769, 5.637, 4.688], [4.828, 12.97, 14.055], [5.398, 2.747, 0.288], [14.17, 2.432, 6.888], [14.339, 12.377, 11.761], [5.023, 4.298, 2.223], [10.744, 3.466, 5.593], [0.295, 14.066, 0.416], [4.803, 9.689, 12.505], [10.891, 7.845, 10.061], [12.343, 5.008, 0.235], [8.682, 7.318, 11.103], [2.321, 14.264, 5.629], [13.184, 14.283, 12.867], [0.816, 0.541, 3.806], [9.802, 1.277, 8.96], [3.126, 1.899, 14.188]], "Sb": [[10.632, 12.333, 4.478], [3.728, 4.648, 11.361], [1.374, 5.669, 2.696], [7.458, 4.491, 4.761], [6.352, 1.23, 11.991], [8.88, 11.994, 1.003], [14.289, 7.807, 7.652], [0.706, 12.436, 6.883], [6.121, 7.007, 13.888], [10.865, 0.832, 1.078], [11.46, 9.691, 11.885], [5.338, 9.282, 5.473], [6.1, 6.758, 8.313], [5.044, 12.004, 3.198], [7.061, 13.954, 9.668], [6.516, 2.9, 8.614], [10.041, 2.932, 12.183], [9.787, 7.444, 0.578], [13.3, 1.41, 9.243], [1.167, 14.295, 10.296], [10.707, 8.388, 4.816], [12.289, 5.754, 11.052], [1.823, 8.139, 10.739]], "Se": [[12.534, 3.068, 13.173], [5.737, 0.617, 7.69], [7.351, 7.839, 6.266], [0.727, 5.478, 5.247], [4.266, 2.483, 10.126], [9.888, 4.599, 3.635], [2.872, 10.476, 11.246], [7.246, 9.436, 9.523], [12.773, 7.658, 3.349], [6.303, 2.631, 3.398], [11.603, 14.214, 8.145], [10.551, 10.561, 2.561], [4.757, 7.624, 11.312], [7.551, 6.809, 1.76], [9.983, 0.507, 11.284], [13.281, 10.447, 0.864], [2.684, 7.576, 8.224], [6.769, 10.666, 1.81], [2.049, 3.718, 13.052], [8.49, 2.576, 6.195], [14.034, 3.977, 1.664], [14.248, 5.698, 9.258], [2.055, 10.37, 5.828], [7.108, 13.483, 13.416], [9.427, 5.767, 12.994], [8.219, 5.618, 9.386], [6.662, 13.175, 4.854], [5.241, 4.539, 7.075], [3.966, 7.496, 4.152], [3.693, 6.885, 0.477], [4.563, 14.156, 1.765], [5.909, 4.435, 12.951], [8.608, 12.284, 7.509], [10.882, 3.363, 9.032], [5.178, 12.268, 10.173], [8.994, 2.295, 0.103], [13.431, 6.741, 13.257], [10.383, 11.503, 10.338], [11.165, 13.212, 13.765], [9.025, 14.099, 2.596], [14.137, 9.522, 9.644], [11.69, 1.727, 4.218], [2.116, 1.87, 6.889], [2.924, 3.638, 3.182], [11.735, 10.386, 6.053], [0.679, 12.543, 3.415], [11.681, 6.663, 6.67], [9.185, 9.49, 13.417], [2.461, 12.731, 8.725], [1.839, 9.561, 2.155]]}}, "run_times": ["melt and quench on a learned NEP in LAMMPS, and an anneal on PET-MAD-S 1.6, 6 runs (100 atoms): 958 to 1,245 s each on 4 vCPUs (AMD EPYC).", "r²SCAN+rVV10 relaxation in VASP, 6 runs (100 atoms): 857 to 2,923 s each on 16 vCPUs (AMD EPYC, Intel Xeon).", "r²SCAN response to a field in VASP, 3 runs (100 atoms): 1,098 to 2,960 s each on 16 vCPUs (AMD EPYC, Intel Xeon).", "r²SCAN+rVV10 force constants in VASP, 3 runs (100 atoms): 391 to 553 s each on 16 vCPUs (AMD EPYC, Intel Xeon).", "r²SCAN+rVV10 elastic constants in VASP, 6 runs (100 atoms): 851 to 1,194 s each on 16 vCPUs (AMD EPYC, Intel Xeon).", "HSE06 levels in VASP, 4 runs (100 atoms): 156 to 401 s each on 16 vCPUs (AMD EPYC, Intel Xeon).", "r²SCAN optical spectrum in VASP, 4 runs (100 atoms): 402 to 1,083 s each on 16 vCPUs (AMD EPYC).", "r²SCAN response to a field in VASP, with no result: 6,981 s on 16 vCPUs (AMD EPYC)."]}